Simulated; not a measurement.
{"formula": "Y4PdAl", "space_group": "F-43m", "property": "electron–phonon coupling and superconductivity", "method": {"name": "Harmonic phonons and their coupling to the electrons by linear response in r²SCAN, without spin–orbit coupling, and then the isotropic Eliashberg equations, with an assumed μ* of 0.13, the conventional value (arXiv:cond-mat/9604124), which we take at the phonons' root mean square energy", "program": "dft", "known_error": "In our tests on 39 superconductors it gave 0.3 to 5.5 times the measured transition temperature, and typically 1.3 times, on 20 its λ was typically 1.5 times the value inferred from experiment, and a few metals that hardly superconduct, or don't, got transitions of up to 12 K."}, "notes": ["The mesh of phonons stands for a supercell 14 Å wide. The electrons' smearing of 0.4 eV, with which the phonons were calculated, can hide a weak charge-density wave. For the sums over the Fermi surface, the phonons and their coupling were interpolated onto a much denser mesh.", "Spin fluctuations are left out, and if they are strong here they would lower the transition, or remove it.", "Our own script gets the gap at 0 K, which is Δ and not 2Δ, from the isotropic transition by Mitrović's fit, the coherence length from that gap, and the penetration depth from λ and the plasma energy, as means over directions for a crystal without defects."], "caution": "Some of these results are doubtful; see the notes after them.", "values": {"electron_phonon_coupling_lambda": 0.52, "lambda_by_the_element_that_moves": {"Y": 0.37, "Pd": 0.1, "Al": 0.04}, "three_lowest_branches_share_of_lambda_percent": 8, "most_strongly_coupled_share_of_the_zone_that_gives_half_of_lambda_percent": 46, "superconducting_temperature_K": 1.0, "superconducting_temperature_at_other_mu_star_K": {"0.10": 1.7, "0.16": 0.55}, "superconducting_temperature_anisotropic_K": 1.0, "superconducting_temperature_by_mcmillans_formula_K": 1.2, "superconducting_temperature_by_allen_and_dynes_formula_K": 1.2, "superconducting_gap_meV": 0.16, "gap_spread_percent": 14, "london_penetration_depth_nm": 150, "coherence_length_nm": 150, "sommerfeld_coefficient_with_phonon_enhancement_mJ_per_K2_per_mol_of_formula_units": 19, "states_of_both_spins_at_fermi_level_per_eV_per_atom": 0.87, "plasma_energy_eV": 1.6, "root_mean_square_fermi_speed_1e6_m_per_s": 0.17, "coupling_weighted_logarithmic_mean_phonon_energy_meV": 12, "coupling_weighted_root_mean_square_phonon_energy_meV": 14, "lambda_times_mean_square_phonon_energy_meV2": 100, "phonon_energy_below_which_half_of_lambda_lies_meV": 11, "highest_phonon_energy_meV": 27}, "structure": {"cell": {"a": 13.625}, "sites": [["Y", "16e", 0.1054, 0.1054, 0.1054], ["Y", "24f", 0.3149, 0, 0], ["Y", "24g", 0.5576, 0.25, 0.25], ["Pd", "16e", 0.8946, 0.8946, 0.8946], ["Al", "16e", 0.3282, 0.3282, 0.3282]], "relaxed_in": "r²SCAN", "starting_structure": "a guess, made by putting other elements into another crystal's structure, and relaxing or resizing it with learned potentials"}, "ground_state": {"method": "r²SCAN", "program": "dft", "energy_above_hull_meV_per_atom": 0, "magnetic_order": "none"}, "notes_on_the_results": {"notes": ["The density of states is averaged over much less than 0.1 eV, and a mean over that range differs from it.", "The anisotropic transition temperature is from equations that let the gap vary over the Fermi surface, and follow the density of states away from the Fermi level. At a quarter of that temperature, the middle 90% of the states at the Fermi level have gaps of 0.14 to 0.17 meV, a spread of 14% of their mean.", "With an eighth of the points on the mesh for the Fermi surface, λ comes out 17% lower, and the transition 0.7 K lower. The density of states on the mesh for the Fermi surface is 4% above the converged one, so λ is probably about as much too high. The figure that is given for the states at the Fermi level is the converged one, and not the mesh's. The phonons' own mesh wasn't refined. At q = (0.5, 0.5, 0.5) in the reciprocal axes of the cell that is given, where a distortion would double the primitive cell, the phonons are merely interpolated, so an instability there could be missed."]}, "run_times": {"this_property": ["r²SCAN single point, 2 runs (24 atoms): 16 s (16 k-points) and 42 s (5×5×5 k-mesh) on 4 vCPUs (Intel Xeon).", "r²SCAN relaxation (24 atoms, 4×4×4 k-mesh, 3 steps): 15 s on 16 vCPUs (Intel Xeon).", "r²SCAN DFPT electron–phonon coupling with its ground state, Boltzmann resistivity and Eliashberg equations (24 atoms, 32 k-points, 4-point q-mesh, 864-point fine k- and q-mesh): 7.4 h on 60 vCPUs (Intel Xeon).", "Together these used 447 vCPU-hours."]}}